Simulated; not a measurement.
{"formula": "Lu5Si3", "space_group": "P6_3/mcm", "property": "relaxed structure and ground state", "method": {"name": "LDA", "program": "dft", "in_general": "The crystal is relaxed with density functional theory in a plane-wave PAW code, using LDA, the local density approximation, with spin. DFT starts from a learned potential's guess (PET-MAD or PET-OMat) where that lies near the starting structure, and from the starting structure too where the guess goes far. A few collinear magnetic orders are tried wherever a moment survives, and the relaxation keeps the starting symmetry unless such an order lowers it. All this is at 0 K, for perfectly ordered crystals, without zero-point energy, spin–orbit coupling, a Hubbard U or long-range dispersion forces.", "caveats": ["Its PAW files were made for PBE, and in tests two programs' LDA formation energies typically differed by 0.01 eV per atom, and by 0.02 in oxides."]}, "structure": {"cell": {"a": 8.042, "c": 5.973}, "sites": [["Lu", "4d", "1/3", "2/3", 0], ["Lu", "6g", 0.2409, 0, 0.25], ["Si", "6g", 0.6045, 0, 0.25]], "relaxed_in": "LDA", "starting_structure": "a measured one from the Crystallography Open Database", "before_relaxation": {"space_group": "P6_3/mcm", "cell": {"a": 8.2, "c": 6.142}, "sites": [["Lu", "4d", "1/3", "2/3", 0], ["Lu", "6g", 0.2412, 0, 0.25], ["Si", "6g", 0.6045, 0, 0.25]]}}, "values": {"volume_Å3_per_atom": 20.91, "density_g_per_cm3": 9.52, "formation_energy_eV_per_atom": -0.737, "band_gap_eV": 0.0, "magnetic_order": "none"}, "measured": ["Measured at an unlisted temperature: a = 8.200 Å and c = 6.142 Å (Zeitschrift für Naturforschung B 59, 969, 2004; COD 7222809). The relaxed volume is 6.5% smaller. In the measured cell, the relaxed fractional coordinates put every atom within 0.01 Å of its measured place."], "notes_on_the_results": {"notes": ["Relaxed Lu₅Si₃: space group P6_3/mcm, 16 atoms in the primitive cell, 20.91 Å³ per atom, 9.52 g/cm³", "Neighbours: Lu1 has 6 Si at 2.89 Å and 8 Lu (2 at 2.99 and 6 at 3.46 Å). Lu2 has 5 Si (2 at 2.78, 1 at 2.92 and 2 at 3.24 Å) and 10 Lu (2 at 3.35, 4 at 3.46 and 4 at 3.56 Å). Si has 9 Lu at 2.78 to 3.24 Å. The shortest Si–Si distance is 3.43 Å.", "Formation energy: −0.737 eV per atom, from hcp Lu (space group P6_3/mmc) and Si (space group Fd-3m).", "Magnetism: no moments. No lower state came from starting with parallel spins.", "Band gap (LDA): none, so it is a metal. The density of states at the Fermi level, averaged over about 0.1 eV, is 0.49 per eV per atom."]}, "run_times": {"this_calculation": ["The learned potential PET-MAD, first guess at the structure, which DFT may not use (16 atoms): 11 s on 4 vCPUs (AMD EPYC).", "LDA single point, 5 runs (16 atoms): from 19 s (36 k-points, spin-polarised) to 37 s (150 k-points, spin-polarised, light settings) on 4 vCPUs (Intel Xeon), summing to 2.3 min.", "LDA relaxation (16 atoms, 150 k-points, 5 steps): 10 s on 16 vCPUs (Intel Xeon).", "LDA single point with band energies (16 atoms, 175 k-points, bands at 78 k-points): 11 s on 16 vCPUs (AMD EPYC).", "Together these used 15 vCPU-minutes."]}}